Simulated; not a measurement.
{"formula": "MnWO4", "space_group": "P2/c", "property": "how the gap and the moments change with volume and pressure", "method": {"name": "a calculation under pressure, starting from the crystal as relaxed in LDA", "program": "our DFT code", "run_in": "LDA", "as_run": ["Our DFT code calculated the response to pressure, in LDA."], "in_general": "The crystal is held at 2% less and more volume, or 1% if its gap is narrow, with its shape and atoms relaxed, in the ground state's own method and magnetic order. The gap is that method's own, and not a hybrid's. No slope counts where the two sides differ widely, as when another band edge or spin state takes over. Our DFT code or VASP gives each cell's forces, stress, moments and levels. Our DFT code relaxes the atoms, and our own scripts do so for VASP, whose stress they correct for its cutoff. They also choose the cells and take differences."}, "notes": ["Our DFT code calculated the response to pressure, in LDA."], "values": {"gap's_slope_with_the_logarithm_of_the_volume_in_eV": 6.71, "gap's_slope_with_pressure_in_meV_per_GPa": -45.7, "least_direct_gap's_slope_with_the_logarithm_of_the_volume_in_eV": 6.38, "growth_of_the_moments_for_1%_more_volume_in_%": 0.72, "bulk_modulus_under_hydrostatic_pressure_in_GPa": 147}, "structure": {"cell": {"a": 4.613, "b": 5.601, "c": 4.921, "beta": 90.83}, "sites": [["Mn", "2e", 0, 0.1653, 0.25], ["W", "2f", 0.5, 0.6736, 0.25], ["O", "4g", 0.2372, 0.1237, 0.5975], ["O", "4g", 0.2792, 0.3892, 0.0698]], "relaxed_in": "LDA", "starting_structure": "a measured one from the Crystallography Open Database"}, "notes_on_the_results": {"notes": ["Under pressure: with 2% less and more volume (steps of 0.02 in ln V), and the shape and atoms relaxed, in the same magnetic order, the pressure changes by +3.04 and −2.83 GPa, which is a bulk modulus of 147 GPa. Each 1% of volume changes a by 0.42%, b by 0.38% and c by 0.20%.", "The LDA gap changes by −134 meV when squeezed and by +134 meV when stretched, so dE/d ln V is 6.71 eV and dE/dP is −45.7 meV per GPa.", "The least direct gap changes by −132 meV when squeezed and by +123 meV when stretched, so its dE/d ln V is 6.38 eV and its dE/dP is −43.5 meV per GPa.", "The integral of the spin density's size, which is 0.74 μB per atom, changes by −1.56% when squeezed and by +1.32% when stretched, so d ln m/d ln V is 0.72."]}, "run_times": {"this_calculation": ["Our DFT code, LDA relaxation in a fixed cell, 7 runs (48 atoms, 96 k-points, spin-polarised): from 73 s (1 step) to 9.2 min (6 steps) on 16 vCPUs, summing to 23 min.", "Our DFT code, LDA single point with band energies, 3 runs (48 atoms, 96 k-points, bands at 34 k-points, spin-polarised): 88 s to 4.6 min each on 16 vCPUs (Intel Xeon), summing to 7.5 min.", "Together these used 8.2 vCPU-hours."]}}